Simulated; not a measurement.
{"formula": "Ca3VN3", "space_group": "Cmcm", "property": "surface energy and band edges", "of": {"face": "(0 1 0)", "termination": "3 Ca, with 3 N at 0.13 Å beneath it as cut"}, "method": {"name": "r²SCAN on a slab, with HSE06 for the band edges that are marked so", "program": "dft", "known_error": "In our tests on ten faces, ionisation energies were on average 0.4 eV off in HSE06 and 0.8 in r²SCAN, and up to 1.1 and 1.7 too low (MgO), and seven faces' affinities 0.3 and 0.4 eV off on average, and up to 0.9 and 1.2; the surface energy is untested."}, "notes": ["The cut breaks 14.0 Ca–N (2.43 to 2.48 Å) bonds per nm², for the two new faces together.", "The slab is bare and stoichiometric. A learned potential (PET-OMat) chose its cut and starting positions, from which r²SCAN relaxed it, with its middle held. A reconstruction may have been missed."], "values": {"surface_energy_J_per_m2": 0.79, "ionisation_energy_eV": 2.33, "electron_affinity_eV": 1.27, "ionisation_energy_hse06_eV": 2.72, "electron_affinity_hse06_eV": 0.84, "gap_at_face_eV": 1.06, "tensile_surface_stress_averaged_over_directions_N_per_m": 1.2, "outer_atoms_move_out_from_slab_middle_A": {"Ca": {"least": -0.13, "greatest": 0.08}}}, "structure": {"cell": {"a": 8.49, "b": 10.329, "c": 5.053}, "sites": [["Ca", "4c", 0, 0.1083, 0.25], ["Ca", "8g", 0.2138, 0.3848, 0.25], ["V", "4c", 0, 0.6973, 0.25], ["N", "4c", 0, 0.8728, 0.25], ["N", "8g", 0.1928, 0.6241, 0.25]], "relaxed_in": "r²SCAN", "starting_structure": "a measured one from the Crystallography Open Database", "slab": {"atoms": 42, "thickness_A": 15.5, "surface_cell": {"a": 5.05, "b": 8.49, "gamma": 90.0}}}, "ground_state": {"method": "r²SCAN", "program": "dft", "energy_above_hull_meV_per_atom": 0, "magnetic_order": "none"}, "notes_on_the_results": {"notes": ["The remaining notes are on the crystal's structure and ground state.", "At its size, the gap in r²SCAN is typically 20 to 40% too narrow, by our tests, and can be under half the real one."]}, "run_times": {"this_property": ["The learned potential PET-OMat, first guess at the structure, which DFT may not use (14 atoms): 14 s on 4 vCPUs (Intel Xeon).", "The learned potential PET-OMat, screening and relaxations of candidate slabs, 3 runs (at most 128 atoms): from 37 s (1 face) to 5.0 min (12 faces) on 16 vCPUs, summing to 8.1 min.", "r²SCAN relaxation in a fixed cell, 3 runs (cell with vacuum): from 28 s (28 atoms, 8 k-points, 6 steps) to 1.8 min (42 atoms, 8 k-points, 4 steps) on 4 vCPUs, summing to 2.9 min.", "r²SCAN single point, 7 runs: from 8 s (14 atoms, 60 k-points) to 83 s (42 atoms, 12 k-points, cell with vacuum) on 4 vCPUs, summing to 4.4 min.", "r²SCAN single point with band energies, 3 runs (cell with vacuum): from 33 s (42 atoms, 12 k-points, bands at 22 k-points) to 2.6 min (84 atoms, 15 k-points, bands at 17 k-points) on 16 vCPUs (AMD EPYC), summing to 4.0 min.", "HSE06 single point with band energies (14 atoms, 64 k-points, bands at 2 k-points): 21 s on 16 vCPUs (AMD EPYC).", "r²SCAN single point with band energies, 2 runs (14 atoms, bands at 1 k-point): 5 s (36 k-points) and 7 s (64 k-points) on 4 vCPUs (AMD EPYC 9R45).", "HSE06 single point (28 atoms, 6 k-points, cell with vacuum): 3.3 min on 16 vCPUs (AMD EPYC).", "r²SCAN relaxation in a fixed cell, 3 runs (cell with vacuum): from 25 s (56 atoms, 16 k-points, 5 steps) to 2.2 min (84 atoms, 12 k-points, 6 steps) on 16 vCPUs (AMD EPYC), summing to 3.5 min.", "r²SCAN single point, 5 runs (cell with vacuum): from 10 s (42 atoms, 9 k-points) to 94 s (84 atoms, 15 k-points) on 16 vCPUs (AMD EPYC), summing to 3.2 min.", "HSE06 single point, 2 runs (cell with vacuum): 48 s (42 atoms, 9 k-points) and 2.2 min (56 atoms, 6 k-points) on 16 vCPUs (AMD EPYC).", "Together these used 7.3 vCPU-hours.", "These runs were for 3 cuts of its faces together."]}}